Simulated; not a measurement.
{"formula": "Li8TaNb7O24", "space_group": "R3", "property": "core-level shift in X-ray photoemission", "of": {"line": "O 1s", "reference": "IrO₂, in space group 136"}, "method": {"name": "r²SCAN without spin–orbit coupling, with a core electron taken out of one atom in a supercell of 80 atoms, and the valence electrons relaxed (ΔSCF). Our own script subtracts the reference crystal's result", "program": "VASP 6.6.1, with our DFT code and pydefect 0.10.1 for a charged supercell's images", "known_error": "In our tests on 16 lines of oxides with a gap, 11 shifts were 0.4 to 1.5 eV above the measured ones, by 1.1 on average, and the others, which were Ti's and those of the narrow-gap Bi₂O₂Se, were up to 0.8 below them."}, "notes": ["The hole leaves the supercell charged. The screening part includes a correction of +0.45 eV for its periodic images, with the electrons' permittivity of 4.7 to 4.9 that our DFT code gives in r²SCAN.", "Counted from the valence band's top, as the known error's measurements of such crystals are too, a shift tells as much of that top as of the atom's charge. Counted from the Fermi level, as most spectra are, the line would lie higher by up to that top's real distance from the conduction band. The top is r²SCAN's, whose error differs between kinds of state, so a small shift between two crystals with unlike tops may be the functional's.", "The sites of O are numbered as the structure lists them, and a value without a site is the mean over its atoms.", "A positive shift is a higher binding energy than the reference's. The initial-state part is from the level's depth in the ground state, and the screening part is positive where the hole is screened less well than in the reference. Satellites, vibrations and surfaces are left out.", "The level's depth is from the crystal's own cell, and the screening part from two runs of the supercell with the same settings, with the hole and without. There the hole's atom is a species of its own, and the others may have softer PAW files.", "The reference was calculated at its measured structure.", "The remaining notes are on the crystal's structure and ground state.", "In a wide-gap oxide of Ti, V, Nb, Ta, Mo or W, the gap in r²SCAN is typically 0 to 15% below the measured edge of absorption, by our tests."], "structure": {"cell": {"a": 10.274, "c": 13.874}, "sites": [["Li", "3a", 0, 0, 0], ["Li", "3a", 0, 0, 0.4978], ["Li", "9b", 0.0001, 0.4999, 0.4984], ["Li", "9b", 0.1666, 0.8326, 0.3323], ["Ta", "3a", 0, 0, 0.7836], ["Nb", "3a", 0, 0, 0.2802], ["Nb", "9b", 0.0021, 0.5017, 0.281], ["Nb", "9b", 0.1666, 0.8334, 0.1135], ["O", "9b", 0.0222, 0.1717, 0.2171], ["O", "9b", 0.022, 0.3508, 0.7168], ["O", "9b", 0.0225, 0.6721, 0.2174], ["O", "9b", 0.0237, 0.8515, 0.7173], ["O", "9b", 0.1494, 0.4777, 0.217], ["O", "9b", 0.1497, 0.6719, 0.7173], ["O", "9b", 0.1616, 0.0185, 0.8834], ["O", "9b", 0.1615, 0.1445, 0.3839]], "relaxed_in": "r²SCAN", "starting_structure": "an ordered model of a disordered alloy, made by putting other elements into a structure from the Materials Project or the Crystallography Open Database and relaxing it with the learned potential PET-OMat"}, "values": {"binding_energy_from_the_valence_band_top_eV": 527.49, "binding_energy_shift_eV": -2.51, "initial_state_part_eV": -3.85, "screening_part_eV": 1.35, "binding_energy_from_the_valence_band_top_by_site_eV": {"O1": 527.49, "O2": 527.48, "O3": 527.5, "O4": 527.51, "O5": 527.49, "O6": 527.49, "O7": 527.52, "O8": 527.48}, "binding_energy_shift_by_site_eV": {"O1": -2.51, "O2": -2.52, "O3": -2.5, "O4": -2.49, "O5": -2.51, "O6": -2.51, "O7": -2.48, "O8": -2.52}, "initial_state_part_by_site_eV": {"O1": -3.83, "O2": -3.84, "O3": -3.82, "O4": -3.95, "O5": -3.82, "O6": -3.84, "O7": -3.85, "O8": -3.84}, "screening_part_by_site_eV": {"O1": 1.32, "O2": 1.32, "O3": 1.32, "O4": 1.46, "O5": 1.31, "O6": 1.33, "O7": 1.37, "O8": 1.32}, "counted_from": "the valence band's top", "reference_counted_from": "the Fermi level"}, "ground_state": {"method": "r²SCAN", "program": "our DFT code", "energy_above_hull_meV_per_atom": 0, "magnetic_order": "none"}, "run_times": {"this_property": ["Our DFT code, r²SCAN DFPT permittivity and Born charges with their ground state (40 atoms, 3×3×3 k-mesh, further k-points of its own for the field's response): 30 s on 16 vCPUs (AMD EPYC).", "pydefect, image-charge correction: 2 s on 4 vCPUs (Intel Xeon).", "Its runs, timed or not, include those on its reference."]}}